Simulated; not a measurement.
{"material": "amorphous Al₀.₉Hf₀.₁O₁.₅₅ on Si₃Ge", "family": "amorphous insulators on silicon, germanium and other cubic channels", "design": {"channel": "Si3Ge", "host": "Al", "guest": "Hf", "share": 0.1, "nitrogen": 0}, "what": "one periodic stack of amorphous Al₀.₉Hf₀.₁O₁.₅₅ and Si₃Ge(001), with two interfaces", "formula": "Al48Hf5Ge24O98Si64", "method": "A stack is periodic, with two abrupt interfaces on Si₃Ge(001), and has no native oxide, interlayer, hydrogen or fixed charge. The insulator has just enough extra anions to take the electrons of the faces' cut bonds. The channel is an unstrained, ordered cell of eight atoms, and not a random alloy. The insulator was melted and quenched between the faces by the learned potential PET-MAD, with every mass set to 25 u, under restraints that keep the channel whole, its back bonds free of anions, the anions apart and the film unpolarised. Then r²SCAN relaxed it for up to about eight steps at one k-point, with the channel's inner planes held, and lined up the two sides by the potentials at their atoms. The insulator's edges are medians over 6 cells of the glass alone, which PET-MAD quenched and r²SCAN relaxed. They are from PBE0 with 1/ε∞ of exact exchange, in one snapshot of PET-MAD's zero-point and 300 K vibrations. The channel's edges are HSE06's at r²SCAN's lattice, with the valence edge raised as spin–orbit coupling raises r²SCAN's. The code is our DFT code, but for the channel's lattice and spin–orbit shift and the glass's ε∞, which are VASP's.", "check_against_measurements": {"summary": "This method failed its check, against internal photoemission from one group on 12 channels and photoemission from seven groups on silicon. Between channels, a change in the insulator's conduction edge over the channel's valence edge was 0.68 eV off (root mean square), where 0.5 was allowed and predicting no change gives 0.70. A change of insulator was 0.69 eV off for electrons, against 0.64, and 0.87 for holes, against 0.92. Without silica, both were about twice as far off as predicting no change. Against internal photoemission, the conduction edges of insulators other than silica lay 0.5 eV too low on silicon, on average, and 0.5 eV too high on germanium. Barriers for holes were 0.7 eV too high on average, and Al₂O₃'s and HfO₂'s on silicon 0.9 to 2.3 eV too high. Nine of the alloy channels weren't compared, SiGe among them. The channel's gap, which the barrier for electrons subtracts, is unchecked, as are the density, the permittivity and the bonds.", "properties": {}}, "caveats": ["The potential feels no long-range field, and it sets where the ions near the interface end up, and so the interface's dipole. Melting eight pairs again in r²SCAN moved their mean barriers by up to 0.7 eV, and the standard errors leave that out.", "A stack has a gap if r²SCAN gives it over 0.3 eV at its one k-point. The others are averaged in, and the mean is unsound if they are the majority.", "By our own rule, a cell is partly crystallised if its cations' strongest Bragg peak is over half a perfect crystal's. Glassy ones have 0.15 to 0.4 of it, and some lie between.", "The hybrid's gaps of these glasses can miss those of real films by about 2 eV either way. Silica's is 9.9 eV against a measured 8.9 (Afanas'ev and Stesmans, 2000)."], "against_photoemission": "This very pair wasn't compared. In the check's Al₂O₃ on Si, the insulator's conduction edge over the channel's valence edge is 1.37 eV below the median of 4 series of measurements (whose values span 0.6 eV), and the barrier for holes is 1.87 eV above the median of 6 series of measurements (whose values span 1.0 eV). This design may miss by another amount.", "this_stack": {"electron_barrier_ev": null, "hole_barrier_ev": null, "r2scan_gap_at_one_k_point_ev": 1.086}, "mean_of_all_stacks": {"electron_barrier_ev": null, "hole_barrier_ev": null, "percent_with_a_gap": 100.0}, "partly_crystallised": false, "strongest_bragg_peak_of_the_cations": 0.223, "mean_atom_of_the_channel_faces": {"bonds_to_insulator_anions": 2.0, "bonds_to_insulator_cations": 0.0, "bonds_along_the_face": 0.0, "share_with_under_four_bonds": 0.0}, "largest_force_left_ev_angstrom": 0.065, "quench_ps": 14.4, "structure_from_learned_potential": {"lattice_angstrom": [[10.99, 0.0, 0.0], [0.0, 10.99, 0.0], [0.0, 0.0, 30.683]], "sites_fractional": [["Si", 0.0073, 0.9636, 0.4528], ["Si", 0.2677, 0.2696, 0.4509], ["Si", 0.9992, 0.4634, 0.4514], ["Si", 0.2813, 0.7621, 0.4399], ["Si", 0.487, 0.9621, 0.4541], ["Si", 0.7872, 0.2637, 0.4526], ["Si", 0.4802, 0.4736, 0.4512], ["Si", 0.7839, 0.7718, 0.4509], ["Ge", 0.1277, 0.3631, 0.4017], ["Si", 0.3827, 0.1188, 0.4108], ["Ge", 0.1308, 0.8668, 0.3997], ["Si", 0.392, 0.6188, 0.4016], ["Ge", 0.6329, 0.3668, 0.4093], ["Si", 0.8901, 0.117, 0.4092], ["Ge", 0.6329, 0.8719, 0.4057], ["Si", 0.8914, 0.6218, 0.4096], ["Si", 0.999, 0.2418, 0.3586], ["Ge", 0.2549, 0.0078, 0.3593], ["Si", 0.9988, 0.744, 0.3583], ["Ge", 0.252, 0.5013, 0.3583], ["Si", 0.5018, 0.2464, 0.3619], ["Ge", 0.7549, 0.0045, 0.3604], ["Si", 0.5075, 0.7499, 0.3579], ["Ge", 0.7526, 0.5028, 0.3622], ["Si", 0.1236, 0.1264, 0.3134], ["Si", 0.3764, 0.3736, 0.3134], ["Si", 0.1236, 0.6264, 0.3134], ["Si", 0.3764, 0.8736, 0.3134], ["Si", 0.6236, 0.1264, 0.3134], ["Si", 0.8764, 0.3736, 0.3134], ["Si", 0.6236, 0.6264, 0.3134], ["Si", 0.8764, 0.8736, 0.3134], ["Si", 0.9986, 0.0014, 0.2696], ["Si", 0.2514, 0.2486, 0.2696], ["Si", 0.9986, 0.5014, 0.2696], ["Si", 0.2514, 0.7486, 0.2696], ["Si", 0.4986, 0.0014, 0.2696], ["Si", 0.7514, 0.2486, 0.2696], ["Si", 0.4986, 0.5014, 0.2696], ["Si", 0.7514, 0.7486, 0.2696], ["Ge", 0.1236, 0.3736, 0.2249], ["Si", 0.3764, 0.1264, 0.2249], ["Ge", 0.1236, 0.8736, 0.2249], ["Si", 0.3764, 0.6264, 0.2249], ["Ge", 0.6236, 0.3736, 0.2249], ["Si", 0.8764, 0.1264, 0.2249], ["Ge", 0.6236, 0.8736, 0.2249], ["Si", 0.8764, 0.6264, 0.2249], ["Si", 0.9986, 0.2486, 0.1791], ["Ge", 0.2514, 0.0014, 0.1791], ["Si", 0.9986, 0.7486, 0.1791], ["Ge", 0.2514, 0.5014, 0.1791], ["Si", 0.4986, 0.2486, 0.1791], ["Ge", 0.7514, 0.0014, 0.1791], ["Si", 0.4986, 0.7486, 0.1791], ["Ge", 0.7514, 0.5014, 0.1791], ["Si", 0.1236, 0.1264, 0.1343], ["Si", 0.3764, 0.3736, 0.1343], ["Si", 0.1236, 0.6264, 0.1343], ["Si", 0.3764, 0.8736, 0.1343], ["Si", 0.6236, 0.1264, 0.1343], ["Si", 0.8764, 0.3736, 0.1343], ["Si", 0.6236, 0.6264, 0.1343], ["Si", 0.8764, 0.8736, 0.1343], ["Si", 0.997, 0.0065, 0.0892], ["Si", 0.2476, 0.2494, 0.0926], ["Si", 0.0008, 0.5021, 0.0915], ["Si", 0.2444, 0.7549, 0.0912], ["Si", 0.5045, 0.9961, 0.0905], ["Si", 0.7492, 0.2523, 0.0893], ["Si", 0.5003, 0.5046, 0.089], ["Si", 0.7485, 0.7501, 0.0888], ["Ge", 0.1162, 0.3663, 0.048], ["Si", 0.3835, 0.1335, 0.0518], ["Ge", 0.1198, 0.8775, 0.0438], ["Si", 0.3688, 0.635, 0.0481], ["Ge", 0.6286, 0.3791, 0.0422], ["Si", 0.8768, 0.1348, 0.0439], ["Ge", 0.6188, 0.8697, 0.0406], ["Si", 0.887, 0.633, 0.0468], ["Si", 0.9852, 0.2692, 0.9969], ["Ge", 0.2732, 0.0004, 0.0047], ["Si", 0.973, 0.7804, 0.9988], ["Ge", 0.2564, 0.4865, 0.0072], ["Si", 0.4724, 0.2737, 0.0042], ["Ge", 0.7588, 0.0007, 0.9982], ["Si", 0.4671, 0.7611, 0.9977], ["Ge", 0.787, 0.4914, 0.0], ["O", 0.0065, 0.8643, 0.7443], ["O", 0.249, 0.03, 0.7271], ["O", 0.6221, 0.5914, 0.8794], ["O", 0.3723, 0.3729, 0.4569], ["Al", 0.658, 0.4708, 0.6843], ["Al", 0.8893, 0.8966, 0.834], ["Al", 0.2106, 0.9798, 0.5331], ["O", 0.335, 0.0084, 0.6522], ["O", 0.8925, 0.7674, 0.6609], ["O", 0.7716, 0.4153, 0.8727], ["Hf", 0.3653, 0.8864, 0.763], ["Al", 0.0122, 0.2267, 0.6934], ["O", 0.1092, 0.9129, 0.655], ["Al", 0.7384, 0.9431, 0.6078], ["O", 0.5554, 0.9182, 0.7704], ["O", 0.8938, 0.5138, 0.624], ["O", 0.4414, 0.1225, 0.8817], ["O", 0.7851, 0.2738, 0.7953], ["Hf", 0.8726, 0.9275, 0.7032], ["Hf", 0.4058, 0.9636, 0.9147], ["O", 0.9917, 0.2857, 0.8529], ["O", 0.2864, 0.8725, 0.8833], ["Al", 0.015, 0.8152, 0.6267], ["O", 0.9301, 0.2463, 0.6441], ["Al", 0.2631, 0.8684, 0.6698], ["O", 0.1803, 0.0924, 0.5745], ["O", 0.7273, 0.0537, 0.9461], ["Al", 0.2289, 0.6207, 0.6213], ["O", 0.5728, 0.6775, 0.7515], ["O", 0.469, 0.9413, 0.59], ["O", 0.888, 0.3698, 0.4652], ["O", 0.7194, 0.7261, 0.4941], ["O", 0.4811, 0.2025, 0.5674], ["O", 0.0195, 0.7451, 0.9507], ["O", 0.2139, 0.2597, 0.5021], ["Al", 0.4917, 0.9667, 0.6509], ["O", 0.3512, 0.0565, 0.5241], ["O", 0.5075, 0.5167, 0.4997], ["O", 0.3121, 0.758, 0.6273], ["O", 0.3733, 0.7635, 0.8075], ["O", 0.1972, 0.5209, 0.9561], ["O", 0.3862, 0.8843, 0.9799], ["Al", 0.4359, 0.2663, 0.9103], ["Al", 0.2881, 0.1463, 0.6768], ["Al", 0.0461, 0.156, 0.8311], ["O", 0.6317, 0.4744, 0.8033], ["O", 0.0098, 0.4051, 0.5688], ["Al", 0.2916, 0.1477, 0.7668], ["O", 0.7675, 0.0353, 0.7455], ["Al", 0.0162, 0.5859, 0.8339], ["Al", 0.9138, 0.829, 0.5375], ["O", 0.0076, 0.6093, 0.718], ["O", 0.9084, 0.6374, 0.8756], ["Al", 0.5959, 0.7566, 0.6877], ["O", 0.9249, 0.1544, 0.5653], ["O", 0.5636, 0.8991, 0.9029], ["O", 0.5624, 0.9866, 0.4982], ["Al", 0.1726, 0.1735, 0.9202], ["Al", 0.6286, 0.3201, 0.7832], ["Al", 0.5141, 0.0488, 0.5483], ["O", 0.567, 0.3957, 0.7311], ["Al", 0.1459, 0.3914, 0.5357], ["Al", 0.8716, 0.363, 0.8319], ["O", 0.0059, 0.3417, 0.73], ["O", 0.3782, 0.3835, 0.9929], ["O", 0.6326, 0.8812, 0.645], ["O", 0.1401, 0.1814, 0.6611], ["Al", 0.3884, 0.8077, 0.578], ["O", 0.6783, 0.063, 0.8447], ["O", 0.8695, 0.8813, 0.9901], ["Al", 0.9476, 0.778, 0.9026], ["Al", 0.6707, 0.7176, 0.5477], ["O", 0.2359, 0.7836, 0.7209], ["O", 0.2715, 0.3046, 0.9067], ["O", 0.1414, 0.5218, 0.8612], ["O", 0.2808, 0.4997, 0.6489], ["O", 0.5491, 0.2883, 0.8357], ["Al", 0.3423, 0.3877, 0.6179], ["O", 0.9254, 0.491, 0.8003], ["O", 0.3925, 0.0645, 0.799], ["O", 0.4911, 0.2011, 0.9593], ["O", 0.6877, 0.5703, 0.5646], ["O", 0.5016, 0.7076, 0.5587], ["O", 0.1916, 0.571, 0.5653], ["O", 0.2546, 0.3332, 0.5746], ["Al", 0.7746, 0.5629, 0.8965], ["Al", 0.9377, 0.4749, 0.7418], ["Al", 0.9014, 0.6083, 0.6714], ["O", 0.7747, 0.8279, 0.5685], ["Al", 0.8869, 0.3526, 0.6039], ["O", 0.9208, 0.0506, 0.8174], ["O", 0.0859, 0.4833, 0.4935], ["Al", 0.6089, 0.0385, 0.7367], ["O", 0.2009, 0.6925, 0.4756], ["Hf", 0.0267, 0.0881, 0.6119], ["O", 0.7248, 0.8187, 0.7179], ["O", 0.1337, 0.0817, 0.8728], ["Al", 0.7744, 0.173, 0.5502], ["O", 0.8626, 0.997, 0.641], ["O", 0.6777, 0.0601, 0.5739], ["O", 0.0321, 0.8411, 0.8579], ["O", 0.1878, 0.9247, 0.7958], ["O", 0.0933, 0.9856, 0.4948], ["Al", 0.5235, 0.1261, 0.8292], ["O", 0.3543, 0.5683, 0.8851], ["O", 0.2642, 0.0666, 0.9503], ["O", 0.0731, 0.6636, 0.6261], ["O", 0.8897, 0.3734, 0.982], ["O", 0.6067, 0.6101, 0.6672], ["Al", 0.5359, 0.543, 0.5539], ["O", 0.493, 0.6703, 0.958], ["Al", 0.0996, 0.006, 0.7526], ["O", 0.8304, 0.8848, 0.8892], ["O", 0.5482, 0.0952, 0.6875], ["O", 0.5966, 0.163, 0.7726], ["O", 0.4807, 0.435, 0.5908], ["Al", 0.0958, 0.7284, 0.7432], ["O", 0.0596, 0.2121, 0.9569], ["Al", 0.2316, 0.4686, 0.9049], ["O", 0.9881, 0.0798, 0.718], ["O", 0.3792, 0.5121, 0.787], ["O", 0.3629, 0.2297, 0.7257], ["Al", 0.6101, 0.4279, 0.8593], ["O", 0.8981, 0.8676, 0.4784], ["O", 0.9956, 0.6879, 0.542], ["Al", 0.6993, 0.978, 0.8969], ["O", 0.3762, 0.8614, 0.4621], ["O", 0.7884, 0.8111, 0.8054], ["Al", 0.498, 0.2631, 0.6918], ["Al", 0.4951, 0.5739, 0.9136], ["O", 0.7653, 0.5742, 0.9522], ["O", 0.1168, 0.6609, 0.7959], ["O", 0.8072, 0.5036, 0.706], ["Al", 0.6667, 0.7966, 0.7711], ["O", 0.139, 0.1555, 0.7847], ["O", 0.4544, 0.8529, 0.6956], ["Al", 0.5813, 0.3076, 0.598], ["Al", 0.5246, 0.5345, 0.7666], ["Al", 0.1688, 0.9278, 0.8522], ["O", 0.2456, 0.8245, 0.5482], ["Hf", 0.2885, 0.6166, 0.8244], ["Al", 0.0058, 0.5644, 0.5828], ["O", 0.6136, 0.3335, 0.6559], ["O", 0.3873, 0.2584, 0.6481], ["O", 0.5139, 0.4083, 0.908], ["O", 0.7388, 0.307, 0.5816], ["Al", 0.3051, 0.1934, 0.551], ["Al", 0.7738, 0.1111, 0.7977], ["O", 0.7401, 0.1996, 0.4964], ["O", 0.0009, 0.9045, 0.5783], ["Al", 0.1592, 0.6915, 0.5282]]}, "structure_after_r2scan": {"lattice_angstrom": [[10.99, 0.0, 0.0], [0.0, 10.99, 0.0], [0.0, 0.0, 30.683]], "sites_fractional": [["Si", 0.0021, 0.9725, 0.4484], ["Si", 0.2625, 0.2758, 0.4499], ["Si", 0.9909, 0.4687, 0.4498], ["Si", 0.2721, 0.7657, 0.4374], ["Si", 0.4767, 0.966, 0.4525], ["Si", 0.7829, 0.2661, 0.4506], ["Si", 0.4764, 0.4781, 0.4484], ["Si", 0.7823, 0.7764, 0.4488], ["Ge", 0.1221, 0.3679, 0.4013], ["Si", 0.3767, 0.1229, 0.4107], ["Ge", 0.1263, 0.872, 0.397], ["Si", 0.3869, 0.6227, 0.4009], ["Ge", 0.6294, 0.3691, 0.4082], ["Si", 0.8867, 0.1223, 0.4074], ["Ge", 0.6271, 0.8753, 0.4057], ["Si", 0.8875, 0.6252, 0.4085], ["Si", 0.9986, 0.2435, 0.3574], ["Ge", 0.2556, 0.01, 0.358], ["Si", 0.9974, 0.7444, 0.3569], ["Ge", 0.2512, 0.5016, 0.3577], ["Si", 0.4995, 0.2465, 0.3613], ["Ge", 0.7542, 0.0046, 0.3596], ["Si", 0.5061, 0.7498, 0.3575], ["Ge", 0.752, 0.5033, 0.3611], ["Si", 0.1236, 0.1264, 0.3134], ["Si", 0.3764, 0.3736, 0.3134], ["Si", 0.1236, 0.6264, 0.3134], ["Si", 0.3764, 0.8736, 0.3134], ["Si", 0.6236, 0.1264, 0.3134], ["Si", 0.8764, 0.3736, 0.3134], ["Si", 0.6236, 0.6264, 0.3134], ["Si", 0.8764, 0.8736, 0.3134], ["Si", 0.9986, 0.0014, 0.2696], ["Si", 0.2514, 0.2486, 0.2696], ["Si", 0.9986, 0.5014, 0.2696], ["Si", 0.2514, 0.7486, 0.2696], ["Si", 0.4986, 0.0014, 0.2696], ["Si", 0.7514, 0.2486, 0.2696], ["Si", 0.4986, 0.5014, 0.2696], ["Si", 0.7514, 0.7486, 0.2696], ["Ge", 0.1236, 0.3736, 0.2249], ["Si", 0.3764, 0.1264, 0.2249], ["Ge", 0.1236, 0.8736, 0.2249], ["Si", 0.3764, 0.6264, 0.2249], ["Ge", 0.6236, 0.3736, 0.2249], ["Si", 0.8764, 0.1264, 0.2249], ["Ge", 0.6236, 0.8736, 0.2249], ["Si", 0.8764, 0.6264, 0.2249], ["Si", 0.9986, 0.2486, 0.1791], ["Ge", 0.2514, 0.0014, 0.1791], ["Si", 0.9986, 0.7486, 0.1791], ["Ge", 0.2514, 0.5014, 0.1791], ["Si", 0.4986, 0.2486, 0.1791], ["Ge", 0.7514, 0.0014, 0.1791], ["Si", 0.4986, 0.7486, 0.1791], ["Ge", 0.7514, 0.5014, 0.1791], ["Si", 0.1236, 0.1264, 0.1343], ["Si", 0.3764, 0.3736, 0.1343], ["Si", 0.1236, 0.6264, 0.1343], ["Si", 0.3764, 0.8736, 0.1343], ["Si", 0.6236, 0.1264, 0.1343], ["Si", 0.8764, 0.3736, 0.1343], ["Si", 0.6236, 0.6264, 0.1343], ["Si", 0.8764, 0.8736, 0.1343], ["Si", 0.9959, 0.006, 0.0888], ["Si", 0.2457, 0.2501, 0.0924], ["Si", 0.9997, 0.5025, 0.091], ["Si", 0.2433, 0.7549, 0.0909], ["Si", 0.5028, 0.9962, 0.0901], ["Si", 0.7475, 0.2523, 0.0889], ["Si", 0.4996, 0.5037, 0.0888], ["Si", 0.747, 0.7505, 0.0884], ["Ge", 0.1126, 0.3647, 0.0469], ["Si", 0.3797, 0.1323, 0.0511], ["Ge", 0.1156, 0.8751, 0.0423], ["Si", 0.3652, 0.6317, 0.0477], ["Ge", 0.6241, 0.377, 0.0409], ["Si", 0.8721, 0.1319, 0.0431], ["Ge", 0.6149, 0.8675, 0.0393], ["Si", 0.8831, 0.632, 0.0459], ["Si", 0.9771, 0.2682, 0.9966], ["Ge", 0.2676, 0.9993, 0.0049], ["Si", 0.9675, 0.7782, 0.9971], ["Ge", 0.2531, 0.4844, 0.0064], ["Si", 0.4667, 0.271, 0.0029], ["Ge", 0.7548, 0.997, 0.9972], ["Si", 0.4601, 0.7587, 0.9973], ["Ge", 0.7818, 0.4904, 0.9998], ["O", 0.9875, 0.8604, 0.7423], ["O", 0.2282, 0.0275, 0.7262], ["O", 0.6062, 0.587, 0.8784], ["O", 0.3682, 0.3782, 0.4529], ["Al", 0.638, 0.4664, 0.6836], ["Al", 0.8726, 0.89, 0.8331], ["Al", 0.19, 0.9801, 0.5313], ["O", 0.3139, 0.0062, 0.6512], ["O", 0.8756, 0.7641, 0.6581], ["O", 0.7544, 0.4116, 0.8711], ["Hf", 0.3447, 0.8825, 0.7606], ["Al", 0.9932, 0.2243, 0.6936], ["O", 0.0868, 0.9125, 0.6492], ["Al", 0.7174, 0.9459, 0.6078], ["O", 0.5359, 0.9129, 0.7671], ["O", 0.8637, 0.5108, 0.6239], ["O", 0.4236, 0.1186, 0.8809], ["O", 0.7672, 0.2689, 0.7937], ["Hf", 0.8537, 0.923, 0.7017], ["Hf", 0.3909, 0.9582, 0.9141], ["O", 0.9735, 0.2815, 0.8512], ["O", 0.2734, 0.8686, 0.8811], ["Al", 0.9913, 0.8147, 0.621], ["O", 0.9122, 0.2461, 0.6447], ["Al", 0.2384, 0.8658, 0.6663], ["O", 0.1563, 0.0924, 0.5725], ["O", 0.7171, 0.0495, 0.9449], ["Al", 0.2073, 0.6193, 0.6158], ["O", 0.5531, 0.6731, 0.75], ["O", 0.4499, 0.939, 0.5889], ["O", 0.8807, 0.3743, 0.4639], ["O", 0.7393, 0.7401, 0.4981], ["O", 0.4615, 0.2032, 0.567], ["O", 0.0123, 0.7389, 0.9488], ["O", 0.2106, 0.2734, 0.5014], ["Al", 0.4701, 0.9632, 0.6502], ["O", 0.3316, 0.0574, 0.5242], ["O", 0.5022, 0.5206, 0.4972], ["O", 0.2891, 0.7577, 0.6237], ["O", 0.352, 0.757, 0.8038], ["O", 0.1911, 0.5182, 0.9553], ["O", 0.3787, 0.8821, 0.9793], ["Al", 0.4205, 0.2621, 0.9104], ["Al", 0.2684, 0.1434, 0.6767], ["Al", 0.0278, 0.1504, 0.8311], ["O", 0.6112, 0.47, 0.8023], ["O", 0.9923, 0.4153, 0.5675], ["Al", 0.2718, 0.1431, 0.7667], ["O", 0.7476, 0.031, 0.7437], ["Al", 0.9991, 0.5817, 0.8332], ["Al", 0.8807, 0.8211, 0.5328], ["O", 0.9845, 0.6074, 0.716], ["O", 0.8918, 0.6338, 0.8744], ["Al", 0.5758, 0.753, 0.6869], ["O", 0.9047, 0.1765, 0.5676], ["O", 0.5483, 0.8963, 0.9007], ["O", 0.5464, 0.9896, 0.498], ["Al", 0.1595, 0.1685, 0.9197], ["Al", 0.6099, 0.3156, 0.7827], ["Al", 0.4923, 0.0495, 0.5479], ["O", 0.5466, 0.3907, 0.7302], ["Al", 0.1378, 0.41, 0.5374], ["Al", 0.8535, 0.3586, 0.8305], ["O", 0.9892, 0.3411, 0.7293], ["O", 0.3732, 0.3806, 0.9901], ["O", 0.6137, 0.8839, 0.6454], ["O", 0.1201, 0.1766, 0.6606], ["Al", 0.366, 0.8079, 0.5747], ["O", 0.6612, 0.0579, 0.8433], ["O", 0.8644, 0.8783, 0.9853], ["Al", 0.932, 0.7739, 0.9026], ["Al", 0.6509, 0.7221, 0.5467], ["O", 0.212, 0.7826, 0.7174], ["O", 0.2563, 0.3001, 0.9051], ["O", 0.1245, 0.5178, 0.8604], ["O", 0.2581, 0.5035, 0.6466], ["O", 0.5323, 0.2839, 0.8349], ["Al", 0.3227, 0.3886, 0.618], ["O", 0.9072, 0.4878, 0.7994], ["O", 0.3752, 0.0601, 0.7978], ["O", 0.4832, 0.1973, 0.9578], ["O", 0.6712, 0.5743, 0.5618], ["O", 0.4835, 0.7101, 0.5554], ["O", 0.1971, 0.5691, 0.559], ["O", 0.2313, 0.3306, 0.5766], ["Al", 0.7586, 0.5586, 0.8959], ["Al", 0.9188, 0.4729, 0.7411], ["Al", 0.8717, 0.606, 0.6714], ["O", 0.7512, 0.8284, 0.5704], ["Al", 0.8727, 0.3395, 0.6003], ["O", 0.9037, 0.0444, 0.8158], ["O", 0.0755, 0.4942, 0.4925], ["Al", 0.5889, 0.0367, 0.7354], ["O", 0.1834, 0.7007, 0.4716], ["Hf", 0.0082, 0.089, 0.6119], ["O", 0.7087, 0.8099, 0.7163], ["O", 0.1173, 0.0769, 0.8722], ["Al", 0.7544, 0.1763, 0.5487], ["O", 0.8449, 0.9961, 0.6396], ["O", 0.6603, 0.0623, 0.5729], ["O", 0.0158, 0.8365, 0.857], ["O", 0.168, 0.9205, 0.7946], ["O", 0.0856, 0.0028, 0.4898], ["Al", 0.5055, 0.1219, 0.8289], ["O", 0.3396, 0.5648, 0.8827], ["O", 0.2523, 0.0628, 0.9497], ["O", 0.0515, 0.6629, 0.6172], ["O", 0.8841, 0.3737, 0.9804], ["O", 0.5903, 0.6068, 0.6659], ["Al", 0.5191, 0.5441, 0.5524], ["O", 0.4803, 0.6717, 0.9557], ["Al", 0.0789, 0.0026, 0.7524], ["O", 0.8132, 0.8783, 0.8876], ["O", 0.5262, 0.0938, 0.6866], ["O", 0.5776, 0.1593, 0.7717], ["O", 0.4607, 0.4359, 0.589], ["Al", 0.0757, 0.724, 0.7414], ["O", 0.0466, 0.2096, 0.9555], ["Al", 0.2174, 0.4651, 0.9039], ["O", 0.969, 0.0759, 0.7169], ["O", 0.3581, 0.5064, 0.7849], ["O", 0.3417, 0.2259, 0.7253], ["Al", 0.5927, 0.4245, 0.8587], ["O", 0.8936, 0.8755, 0.4726], ["O", 0.9718, 0.6832, 0.5381], ["Al", 0.6846, 0.9741, 0.8963], ["O", 0.3681, 0.8633, 0.4598], ["O", 0.7711, 0.8089, 0.803], ["Al", 0.4769, 0.2604, 0.6916], ["Al", 0.4791, 0.5711, 0.9127], ["O", 0.7526, 0.5702, 0.9513], ["O", 0.0981, 0.6551, 0.794], ["O", 0.7851, 0.4991, 0.7065], ["Al", 0.6481, 0.792, 0.7696], ["O", 0.1193, 0.151, 0.7842], ["O", 0.4336, 0.8467, 0.6934], ["Al", 0.5608, 0.3081, 0.5971], ["Al", 0.5045, 0.5305, 0.7658], ["Al", 0.1529, 0.9231, 0.8515], ["O", 0.2238, 0.8238, 0.5446], ["Hf", 0.2697, 0.611, 0.8229], ["Al", 0.9578, 0.5681, 0.5811], ["O", 0.5908, 0.3315, 0.6548], ["O", 0.3656, 0.259, 0.6483], ["O", 0.4967, 0.4051, 0.9066], ["O", 0.7159, 0.3098, 0.5797], ["Al", 0.2832, 0.1953, 0.5503], ["Al", 0.7559, 0.1056, 0.7965], ["O", 0.7329, 0.2005, 0.494], ["O", 0.9728, 0.9041, 0.5723], ["Al", 0.1375, 0.6829, 0.5235]]}, "definitions": "The barrier for holes is the channel's valence edge less the insulator's, and that for electrons is the insulator's conduction edge less the channel's. By our own rule, the glass's valence edge passes over one filled level for every 20 anions, which in oxides usually puts it 0.2 to 0.7 eV under the highest, and with nitrogen can put it further. Its conduction edge passes over up to as many empty levels that are spread over fewer than ten atoms.", "notes_on_the_results": {"why_null": "On silicon, melts by this potential put the conduction edges of Al₂O₃, AlN and ZrO₂ 0.9 to 1.7 eV below those from internal photoemission. Si₃Ge wasn't compared, but its faces are mostly silicon, so its barriers are left null too where the cations are mostly Al or mostly Zr."}, "run_times": ["r²SCAN and HSE06 on the channel's crystal in our DFT code (8 atoms): 120 s on 16 vCPUs (Intel Xeon).", "melt, quench and vibrations of the glass with PET-MAD, 6 runs (120 atoms): 1,011 to 3,952 s each on 4 vCPUs (AMD EPYC, Intel Xeon).", "r²SCAN relaxation of the glass in our DFT code, 6 runs (120 atoms): 106 to 282 s each on 16 vCPUs (AMD EPYC, Intel Xeon).", "levels of the glass in our DFT code, once with HSE06 and twice with dielectric-dependent PBE0, 6 runs (120 atoms): 231 to 403 s each on 16 vCPUs (AMD EPYC, Intel Xeon).", "melt and quench of the insulator on the channel with PET-MAD, 10 runs (239 atoms): 522 to 1,319 s each on 16 vCPUs (AMD EPYC, Intel Xeon).", "r²SCAN relaxation of the stack in our DFT code, 10 runs (239 atoms): 131 to 323 s each on 16 vCPUs (AMD EPYC, Intel Xeon)."]}